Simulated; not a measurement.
{"formula": "CsAcZnO3", "space_group": "P2_1/m", "property": "spin–orbit splittings at the band edges", "method": {"name": "r²SCAN with spin–orbit coupling", "program": "dft", "known_error": "In our tests on 11 semiconductors with no atom heavier than tellurium, r²SCAN's split-off energies were typically 5% under the measured ones (in Carrier and Wei, arXiv:cond-mat/0403409), while its gaps are usually too narrow, and its spin splittings have had only one test against measurement (Sakano et al., arXiv:1205.3005)."}, "notes": ["The bands, and so the gap, were made self-consistent with spin–orbit coupling, with no atom moved.", "The crystal has an inversion, which with time reversal keeps every level twofold, so no band's spins are split.", "Coordinates of k are in the reciprocal axes of the conventional cell.", "The remaining notes are on the crystal's structure and ground state.", "The gap in r²SCAN is typically 20 to 30% too narrow, by our tests.", "With spin–orbit coupling a gap in r²SCAN is usually too narrow, so it needn't be nearer the real one than the gap without."], "structure": {"cell": {"a": 8.325, "b": 3.838, "c": 8.53, "beta": 103.48}, "sites": [["Cs", "2e", 0.2067, 0.25, 0.1798], ["Zn", "2e", 0.61, 0.25, 0.0736], ["Ac", "2e", 0.1691, 0.25, 0.6468], ["O", "2e", 0.4638, 0.25, 0.8604], ["O", "2e", 0.8405, 0.25, 0.1599], ["O", "2e", 0.869, 0.25, 0.5469]], "relaxed_in": "r²SCAN", "starting_structure": "a calculated one from the Alexandria database"}, "values": {"r²SCAN_gap_without_the_coupling_eV": 2.61, "r²SCAN_gap_with_the_coupling_eV": 2.43, "valence_top_at": "near k = (0.5, 0.48, 0)", "conduction_bottom_at": "Γ", "valence_spin_splitting_meV": 0, "valence_spin_splitting_coefficient_α_eV_Å": 0, "conduction_spin_splitting_meV": 0, "conduction_spin_splitting_coefficient_α_eV_Å": 0}, "ground_state": {"method": "r²SCAN", "program": "dft", "energy_above_hull_meV_per_atom": 51, "magnetic_order": "none"}, "notes_on_the_results": {"notes": ["Without the coupling, neither edge is a threefold level that lies clear of the other bands, so no split-off energy is given."]}, "run_times": {"this_property": ["r²SCAN+SOC single point with band energies (12 atoms, 36 k-points, with a search for the band edges over many further k-points): 3.8 min on 16 vCPUs (AMD EPYC)."]}}